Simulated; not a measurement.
{"material": "PtSi on InAs(110)", "family": "semiconductors under one contact", "design": {"semiconductor": "InAs", "face": "(110)", "contact": "PtSi"}, "name": "PtSi on InAs(110)", "semiconductor": "InAs", "semiconductor_face": "(110)", "contact": "PtSi", "contact_structure": "MnP type", "contact_space_group": "Pnma", "spin": "none, so any magnetic order is left out", "terminating_element": null, "segregated_element": null, "method": "Periodic cells of alternating semiconductor and contact, each with two interfaces and its own orientation of the contact, which takes the strain. The learned potential PET-MAD chose each cell's endings and arrangement. Our DFT code then relaxed all but the semiconductor's middle in r²SCAN (PAW, 480 eV). A barrier joins r²SCAN's Fermi level to the bulk's HSE06 band edges through the electrostatic potential in that middle, with spin–orbit coupling in the valence edge. It and the interface energy are means of the cell's two interfaces. The interface energy is against the bulk semiconductor and the strained contact, whose strain energy is the learned potential's, at the chemical potentials given, which are in the middle of any range that is left free, and against the pure element for any added atoms. That with no reservoir has each cell at the potentials that favour it least, of those that the two crystals allow. A relaxation has settled once its forces are under 0.12 eV/Å and the next step promises under 0.03 eV, or once they are under 0.35 eV/Å and two steps have gained under 0.03 eV.", "check_against_measurements": {"summary": "The calculated electron barriers were compared with 84 published values, for cleanly laid metals and a few silicides on 16 semiconductors, and their difference between two semiconductors under one contact was 0.42 eV off (root mean square), or 0.38 eV without two partly finished cases. Diamond, SiC, GaN and ZnO were then set aside, as their barriers had been 0.6 to 1.2 eV off in separate checks of changing the contact, and on the other eleven it was 0.30 eV off, against 0.58 eV for predicting none, with barriers that were 0.16 eV too low on average, and nearly 0.4 eV on ZnS, ZnTe and CdTe. The difference between two contacts on one III–V crystal was worse than predicting none, and so was that between two nitrides or other such compounds on Si or Ge. On Ge, counting a later comparison, six of the seven contacts that were calculated under 0.35 eV measure 0.49 to 0.60. The ordered alloys, InAs, GaSb, AlSb, AlP, BP, BAs, BeTe, CdSe, the polar faces of CdS, compound contacts on any of these but Si and Ge, hole barriers, interface energies and the effect of changing the face are unchecked.", "properties": {"electron barrier": {"bar": "missed, with an error in a change of 0.42 eV, against a bar of 0.40 and 1.50 for predicting no change, once two partly finished cases are counted", "least_change_taken_as_resolved": "0.45 eV"}}, "failed": {"a barrier's change between two contacts on one III–V crystal": "an error in a change of 0.22 eV, against a bar of 0.40 and 0.17 for predicting no change", "a barrier's change between two nitrides or other such compounds on Si or Ge": "an error in a change of 0.36 eV, against a bar of 0.40 and 0.26 for predicting no change"}}, "notes": ["arsenic's chemical potential is against its layers as r²SCAN relaxed them, which lie much further apart than in grey arsenic", "every interface is clean and at 0 K; the search lets the outer 3 to 4 Å of each crystal mix, which for a reactive metal can take up most or all of the contact, as that may be only 11 Å thick", "the search is short and can miss the lowest arrangement, and the barriers have no image lowering or band bending", "the k-mesh is shifted to leave out the zone's centre, so states at a band's very edge aren't sampled; a negative barrier means that the Fermi level lies in the band, and its size is rough", "VASP supplied the band edges' small steps from the k-mesh to the true extrema, and the spin–orbit shift"], "caution": "Some of these results are doubtful; see the notes after them.", "electron_barrier_eV": -0.59, "hole_barrier_eV": 0.83, "hse06_band_gap_eV": 0.25, "interface_energy_J_per_m2": 0.65, "interface_energy_with_no_reservoir_J_per_m2": 1.07, "values_are": "means over the cells", "cells_without_a_result": 0, "barrier_standard_error_eV": 0.08, "barrier_standard_error_is": "from these cells' scatter", "chemical_potentials_against_the_elements_eV": {"In": -0.39, "As": -0.39, "Pt": -0.69, "Si": -0.69}, "cells": [{"contact_face": "(100)", "contact_strains_percent": [2.7, -4.4], "area_angstrom2": 105.5, "formula": "As52In52Pt60Si50", "electron_barrier_eV": -0.81, "hole_barrier_eV": 1.05, "interface_energy_J_per_m2": 0.61, "k_mesh": [4, 2, 1], "largest_force_eV_per_angstrom": 0.091, "relaxation_settled": true, "thickest_mixed_layer_angstrom": 0.0, "contact_atoms": 110, "contact_atoms_over_3.6_angstrom_from_the_semiconductors": 78, "structure_from_the_learned_potential": {"lattice_angstrom": [[0.0, 6.108, 0.0], [-17.276, 0.0, 0.0], [2.569, -3.052, 43.808]], "species": ["Pt", "Pt", "Pt", "Pt", "Pt", "Pt", "Pt", "Pt", "Pt", "Pt", "Si", "Si", "Si", "Si", "Si", "Si", "Si", "Si", "Si", "Si", "Pt", "Pt", "Pt", "Pt", "Pt", "Pt", "Pt", "Pt", "Pt", "Pt", "In", "In", "In", "In", "As", "As", "As", "As", "In", "As", "As", "As", "As", "In", "In", "In", "As", "In", "In", "As", "As", "As", "In", "In", "In", "As", "In", "As", "In", "As", "In", "As", "In", "As", "In", "As", "In", "As", "In", "As", "In", "As", "In", "As", "In", "As", "In", "As", "In", "As", "In", "As", "In", "As", "In", "As", "In", "As", "In", "As", "In", "As", "In", "As", "In", "As", "In", "As", "In", "As", "In", "As", "In", "In", "In", "As", "As", "In", "As", "As", "In", "In", "As", "As", "As", "In", "In", "As", "In", "In", "In", "As", "As", "As", "As", "In", "As", "As", "As", "As", "In", "In", "In", "In", "Pt", "Pt", "Pt", "Pt", "Pt", "Pt", "Pt", "Pt", "Pt", "Pt", "Si", "Si", "Si", "Si", "Si", "Si", "Si", "Si", "Si", "Si", "Pt", "Pt", "Pt", "Pt", "Pt", "Pt", "Pt", "Pt", "Pt", "Pt", "Si", "Si", "Si", "Si", "Si", "Si", "Si", "Si", "Si", "Si", "Pt", "Pt", "Pt", "Pt", "Pt", "Pt", "Pt", "Pt", "Pt", "Pt", "Si", "Si", "Si", "Si", "Si", "Si", "Si", "Si", "Si", "Si", "Pt", "Pt", "Pt", "Pt", "Pt", "Pt", "Pt", "Pt", "Pt", "Pt", "Si", "Si", "Si", "Si", "Si", "Si", "Si", "Si", "Si", "Si"], "cartesian_positions_angstrom": [[-2.165, 3.517, -16.731], [-5.602, 3.492, -16.635], [-15.986, 3.489, -16.604], [-3.893, 5.881, -16.683], [-0.423, 5.882, -16.666], [-12.507, 3.468, -16.433], [-9.045, 3.469, -16.445], [-14.24, 5.889, -16.473], [-7.33, 5.89, -16.487], [-10.778, 5.873, -16.402], [-2.161, 1.235, -15.74], [-16.053, 1.193, -15.541], [-5.527, 1.202, -15.565], [-12.543, 1.158, -15.376], [-9.009, 1.162, -15.381], [-14.327, 4.284, -14.614], [-7.229, 4.287, -14.624], [-10.776, 4.236, -14.517], [-3.782, 4.375, -14.712], [-0.502, 4.366, -14.702], [-3.735, 0.538, -13.961], [-0.581, 0.532, -13.954], [-2.148, 2.876, -13.992], [-5.467, 2.932, -13.856], [-16.087, 2.927, -13.836], [-14.476, 0.441, -13.728], [-7.085, 0.446, -13.731], [-10.779, 0.424, -13.662], [-12.608, 2.897, -13.626], [-8.952, 2.898, -13.632], [-8.885, 5.299, -12.178], [-12.669, 5.298, -12.176], [-5.168, 5.202, -12.229], [-16.404, 5.21, -12.227], [-10.774, 2.22, -12.022], [-14.53, 2.213, -12.051], [-7.021, 2.227, -12.062], [-2.155, 1.229, -12.135], [-2.154, 2.978, -9.978], [-4.348, 4.527, -9.815], [-17.229, 4.525, -9.82], [-8.646, 4.657, -9.648], [-12.923, 4.659, -9.648], [-10.786, 3.151, -9.484], [-6.53, 3.084, -9.513], [-15.044, 3.089, -9.511], [-2.154, 1.572, -7.678], [-4.243, 6.069, -7.594], [-0.068, 6.066, -7.597], [-10.792, 1.498, -7.505], [-15.148, 1.45, -7.514], [-6.436, 1.45, -7.513], [-12.959, 0.041, -7.481], [-8.625, 0.04, -7.481], [-10.797, 3.054, -5.399], [-12.957, 4.581, -5.399], [-6.478, 3.054, -5.399], [-8.638, 4.581, -5.399], [-2.16, 3.054, -5.399], [-4.319, 4.581, -5.399], [-15.116, 3.054, -5.399], [0.0, 4.581, -5.399], [-8.638, 0.0, -3.239], [-10.797, 1.527, -3.239], [-4.319, 0.0, -3.239], [-6.478, 1.527, -3.239], [0.0, 0.0, -3.239], [-2.16, 1.527, -3.239], [-12.957, 0.0, -3.239], [-15.116, 1.527, -3.239], [-6.478, 3.054, -1.08], [-8.638, 4.581, -1.08], [-2.16, 3.054, -1.08], [-4.319, 4.581, -1.08], [-15.116, 3.054, -1.08], [0.0, 4.581, -1.08], [-10.797, 3.054, -1.08], [-12.957, 4.581, -1.08], [-4.319, 0.0, 1.08], [-6.478, 1.527, 1.08], [0.0, 0.0, 1.08], [-2.16, 1.527, 1.08], [-12.957, 0.0, 1.08], [-15.116, 1.527, 1.08], [-8.638, 0.0, 1.08], [-10.797, 1.527, 1.08], [-2.16, 3.054, 3.239], [-4.319, 4.581, 3.239], [-15.116, 3.054, 3.239], [0.0, 4.581, 3.239], [-10.797, 3.054, 3.239], [-12.957, 4.581, 3.239], [-6.478, 3.054, 3.239], [-8.638, 4.581, 3.239], [0.0, 0.0, 5.399], [-2.16, 1.527, 5.399], [-12.957, 0.0, 5.399], [-15.116, 1.527, 5.399], [-8.638, 0.0, 5.399], [-10.797, 1.527, 5.399], [-4.319, 0.0, 5.399], [-6.478, 1.527, 5.399], [-6.483, 3.109, 7.469], [-10.858, 3.078, 7.514], [-2.108, 3.077, 7.515], [-4.297, 4.564, 7.543], [-8.667, 4.564, 7.543], [-15.121, 3.015, 7.595], [-13.001, 4.603, 7.611], [-17.24, 4.601, 7.61], [-4.331, 0.063, 9.602], [-8.647, 0.063, 9.602], [-6.488, 1.535, 9.592], [-10.84, 1.473, 9.644], [-2.134, 1.472, 9.645], [-17.22, 6.1, 9.793], [-13.031, 6.101, 9.794], [-15.126, 1.587, 9.887], [-6.484, 3.157, 11.598], [-10.726, 3.103, 11.644], [-2.241, 3.105, 11.645], [-8.611, 4.681, 11.776], [-4.356, 4.682, 11.776], [-12.913, 4.532, 11.98], [-0.057, 4.538, 11.984], [-15.126, 3.01, 12.173], [-15.119, 1.211, 14.272], [-10.252, 2.249, 14.202], [-2.732, 2.246, 14.198], [-6.496, 2.239, 14.153], [-8.381, 5.317, 14.308], [-4.604, 5.316, 14.308], [-12.091, 5.229, 14.374], [-0.879, 5.232, 14.383], [-8.318, 2.913, 15.765], [-4.667, 2.912, 15.761], [-6.493, 0.446, 15.79], [-2.802, 0.465, 15.855], [-10.179, 0.466, 15.862], [-11.802, 2.946, 15.996], [-1.171, 2.942, 15.987], [-15.118, 2.891, 16.116], [-13.537, 0.559, 16.101], [-16.692, 0.554, 16.101], [-13.487, 4.393, 16.84], [-16.754, 4.383, 16.838], [-6.491, 4.256, 16.646], [-2.94, 4.3, 16.743], [-10.035, 4.305, 16.752], [-8.266, 1.174, 17.515], [-4.733, 1.172, 17.509], [-11.747, 1.212, 17.702], [-1.225, 1.2, 17.682], [-15.115, 1.248, 17.878], [-6.504, 5.885, 18.527], [-3.045, 5.899, 18.6], [-9.951, 5.9, 18.614], [-8.236, 3.483, 18.576], [-4.774, 3.481, 18.565], [-13.39, 5.889, 18.817], [-16.86, 5.888, 18.804], [-11.681, 3.502, 18.772], [-1.3, 3.497, 18.748], [-15.117, 3.527, 18.864], [-13.366, 2.12, 19.817], [-16.869, 2.126, 19.795], [-3.078, 2.105, 19.643], [-6.505, 2.09, 19.574], [-9.912, 2.099, 19.67], [-15.105, 5.183, 20.622], [-1.351, 5.17, 20.518], [-4.803, 5.13, 20.397], [-8.202, 5.119, 20.42], [-11.611, 5.155, 20.562], [-13.34, 0.46, 21.594], [-16.885, 0.461, 21.558], [-3.106, 0.46, 21.446], [-6.498, 0.456, 21.402], [-9.87, 0.456, 21.486], [-15.101, 2.846, 21.626], [-1.359, 2.847, 21.55], [-4.815, 2.844, 21.505], [-8.196, 2.843, 21.55], [-11.597, 2.841, 21.621], [-13.328, 4.242, 22.616], [-16.883, 4.235, 22.565], [-3.119, 4.259, 22.52], [-6.505, 4.283, 22.539], [-9.865, 4.272, 22.599], [-15.097, 1.179, 23.38], [-1.378, 1.185, 23.328], [-4.84, 1.216, 23.342], [-8.2, 1.226, 23.401], [-11.586, 1.203, 23.424], [-13.35, 5.898, 24.398], [-16.883, 5.898, 24.321], [-3.111, 5.893, 24.324], [-6.511, 5.893, 24.391], [-9.892, 5.895, 24.436], [-15.1, 3.512, 24.388], [-1.367, 3.512, 24.35], [-4.836, 3.507, 24.453], [-8.21, 3.506, 24.535], [-11.605, 3.511, 24.496], [-13.358, 2.108, 25.428], [-16.879, 2.124, 25.325], [-3.097, 2.095, 25.382], [-6.505, 2.061, 25.521], [-9.906, 2.071, 25.544], [-15.117, 5.174, 26.152], [-1.344, 5.17, 26.127], [-4.796, 5.145, 26.272], [-8.204, 5.135, 26.367], [-11.635, 5.152, 26.301]]}, "structure_relaxed_in_r2scan": {"lattice_angstrom": [[0.0, 6.108, 0.0], [-17.276, 0.0, 0.0], [2.563, -3.078, 43.745]], "species": ["Pt", "Pt", "Pt", "Pt", "Pt", "Pt", "Pt", "Pt", "Pt", "Pt", "Si", "Si", "Si", "Si", "Si", "Si", "Si", "Si", "Si", "Si", "Pt", "Pt", "Pt", "Pt", "Pt", "Pt", "Pt", "Pt", "Pt", "Pt", "In", "In", "In", "In", "As", "As", "As", "As", "In", "As", "As", "As", "As", "In", "In", "In", "As", "In", "In", "As", "As", "As", "In", "In", "In", "As", "In", "As", "In", "As", "In", "As", "In", "As", "In", "As", "In", "As", "In", "As", "In", "As", "In", "As", "In", "As", "In", "As", "In", "As", "In", "As", "In", "As", "In", "As", "In", "As", "In", "As", "In", "As", "In", "As", "In", "As", "In", "As", "In", "As", "In", "As", "In", "In", "In", "As", "As", "In", "As", "As", "In", "In", "As", "As", "As", "In", "In", "As", "In", "In", "In", "As", "As", "As", "As", "In", "As", "As", "As", "As", "In", "In", "In", "In", "Pt", "Pt", "Pt", "Pt", "Pt", "Pt", "Pt", "Pt", "Pt", "Pt", "Si", "Si", "Si", "Si", "Si", "Si", "Si", "Si", "Si", "Si", "Pt", "Pt", "Pt", "Pt", "Pt", "Pt", "Pt", "Pt", "Pt", "Pt", "Si", "Si", "Si", "Si", "Si", "Si", "Si", "Si", "Si", "Si", "Pt", "Pt", "Pt", "Pt", "Pt", "Pt", "Pt", "Pt", "Pt", "Pt", "Si", "Si", "Si", "Si", "Si", "Si", "Si", "Si", "Si", "Si", "Pt", "Pt", "Pt", "Pt", "Pt", "Pt", "Pt", "Pt", "Pt", "Pt", "Si", "Si", "Si", "Si", "Si", "Si", "Si", "Si", "Si", "Si"], "cartesian_positions_angstrom": [[-2.168, 3.551, -16.694], [-5.58, 3.516, -16.625], [-16.0, 3.514, -16.6], [-3.888, 5.92, -16.655], [-0.429, 5.922, -16.637], [-12.5, 3.476, -16.425], [-9.055, 3.469, -16.435], [-14.229, 5.891, -16.463], [-7.335, 5.886, -16.472], [-10.775, 5.872, -16.384], [-2.162, 1.262, -15.65], [-16.031, 1.212, -15.543], [-5.546, 1.226, -15.559], [-12.549, 1.171, -15.35], [-9.007, 1.17, -15.354], [-14.322, 4.302, -14.593], [-7.24, 4.305, -14.595], [-10.783, 4.247, -14.481], [-3.761, 4.427, -14.658], [-0.542, 4.419, -14.651], [-3.791, 0.576, -13.948], [-0.525, 0.573, -13.945], [-2.156, 2.914, -13.93], [-5.45, 2.969, -13.875], [-16.116, 2.968, -13.875], [-14.479, 0.454, -13.736], [-7.079, 0.456, -13.738], [-10.782, 0.418, -13.661], [-12.605, 2.92, -13.615], [-8.962, 2.923, -13.624], [-8.87, 5.309, -12.197], [-12.691, 5.305, -12.194], [-5.194, 5.219, -12.234], [-16.379, 5.227, -12.24], [-10.779, 2.191, -12.033], [-14.609, 2.232, -12.08], [-6.964, 2.236, -12.081], [-2.155, 1.148, -12.131], [-2.148, 2.994, -10.118], [-4.366, 4.522, -9.808], [-17.207, 4.524, -9.81], [-8.65, 4.618, -9.644], [-12.921, 4.616, -9.643], [-10.784, 3.107, -9.502], [-6.521, 3.042, -9.537], [-15.053, 3.043, -9.537], [-2.154, 1.614, -7.696], [-4.228, 6.075, -7.626], [-0.081, 6.075, -7.627], [-10.791, 1.485, -7.484], [-15.145, 1.444, -7.489], [-6.438, 1.444, -7.488], [-12.958, 0.02, -7.519], [-8.625, 0.02, -7.519], [-10.797, 3.054, -5.399], [-12.957, 4.581, -5.399], [-6.478, 3.054, -5.399], [-8.638, 4.581, -5.399], [-2.16, 3.054, -5.399], [-4.319, 4.581, -5.399], [-15.116, 3.054, -5.399], [0.0, 4.581, -5.399], [-8.638, 0.0, -3.239], [-10.797, 1.527, -3.239], [-4.319, 0.0, -3.239], [-6.478, 1.527, -3.239], [0.0, 0.0, -3.239], [-2.16, 1.527, -3.239], [-12.957, 0.0, -3.239], [-15.116, 1.527, -3.239], [-6.478, 3.054, -1.08], [-8.638, 4.581, -1.08], [-2.16, 3.054, -1.08], [-4.319, 4.581, -1.08], [-15.116, 3.054, -1.08], [0.0, 4.581, -1.08], [-10.797, 3.054, -1.08], [-12.957, 4.581, -1.08], [-4.319, 0.0, 1.08], [-6.478, 1.527, 1.08], [0.0, 0.0, 1.08], [-2.16, 1.527, 1.08], [-12.957, 0.0, 1.08], [-15.116, 1.527, 1.08], [-8.638, 0.0, 1.08], [-10.797, 1.527, 1.08], [-2.16, 3.054, 3.239], [-4.319, 4.581, 3.239], [-15.116, 3.054, 3.239], [0.0, 4.581, 3.239], [-10.797, 3.054, 3.239], [-12.957, 4.581, 3.239], [-6.478, 3.054, 3.239], [-8.638, 4.581, 3.239], [0.0, 0.0, 5.399], [-2.16, 1.527, 5.399], [-12.957, 0.0, 5.399], [-15.116, 1.527, 5.399], [-8.638, 0.0, 5.399], [-10.797, 1.527, 5.399], [-4.319, 0.0, 5.399], [-6.478, 1.527, 5.399], [-6.482, 3.096, 7.499], [-10.857, 3.071, 7.543], [-2.108, 3.071, 7.544], [-4.298, 4.56, 7.529], [-8.666, 4.56, 7.529], [-15.12, 2.997, 7.635], [-13.005, 4.604, 7.602], [-17.236, 4.603, 7.603], [-4.33, 0.024, 9.64], [-8.642, 0.024, 9.639], [-6.486, 1.508, 9.59], [-10.831, 1.454, 9.636], [-2.14, 1.454, 9.636], [-17.209, 6.092, 9.827], [-13.037, 6.092, 9.827], [-15.123, 1.606, 9.926], [-6.489, 3.104, 11.636], [-10.732, 3.048, 11.687], [-2.24, 3.05, 11.686], [-8.613, 4.634, 11.784], [-4.363, 4.632, 11.783], [-12.896, 4.516, 11.98], [-0.08, 4.52, 11.984], [-15.126, 3.02, 12.329], [-15.117, 1.136, 14.296], [-10.309, 2.243, 14.237], [-2.663, 2.235, 14.234], [-6.492, 2.192, 14.178], [-8.402, 5.312, 14.344], [-4.583, 5.307, 14.342], [-12.073, 5.219, 14.398], [-0.902, 5.226, 14.403], [-8.308, 2.924, 15.774], [-4.666, 2.92, 15.766], [-6.49, 0.421, 15.811], [-2.796, 0.456, 15.89], [-10.19, 0.459, 15.891], [-11.818, 2.968, 16.038], [-1.163, 2.967, 16.036], [-15.116, 2.91, 16.093], [-13.476, 0.574, 16.112], [-16.755, 0.573, 16.106], [-13.509, 4.423, 16.819], [-16.735, 4.416, 16.809], [-6.487, 4.248, 16.631], [-2.955, 4.303, 16.751], [-10.028, 4.306, 16.749], [-8.266, 1.169, 17.508], [-4.729, 1.17, 17.505], [-11.724, 1.221, 17.72], [-1.246, 1.209, 17.705], [-15.114, 1.255, 17.81], [-6.501, 5.869, 18.535], [-3.051, 5.889, 18.619], [-9.938, 5.883, 18.627], [-8.222, 3.464, 18.59], [-4.78, 3.471, 18.58], [-13.388, 5.914, 18.816], [-16.847, 5.915, 18.797], [-11.696, 3.507, 18.788], [-1.279, 3.505, 18.763], [-15.107, 3.541, 18.854], [-13.375, 2.14, 19.831], [-16.854, 2.149, 19.807], [-3.079, 2.131, 19.664], [-6.499, 2.094, 19.6], [-9.909, 2.122, 19.688], [-15.106, 5.212, 20.607], [-1.355, 5.195, 20.5], [-4.808, 5.156, 20.374], [-8.2, 5.148, 20.382], [-11.605, 5.186, 20.535], [-13.326, 0.477, 21.585], [-16.9, 0.476, 21.545], [-3.114, 0.471, 21.458], [-6.508, 0.468, 21.435], [-9.854, 0.472, 21.508], [-15.114, 2.85, 21.597], [-1.366, 2.865, 21.533], [-4.817, 2.883, 21.526], [-8.195, 2.89, 21.565], [-11.589, 2.873, 21.61], [-13.34, 4.244, 22.601], [-16.886, 4.235, 22.563], [-3.109, 4.266, 22.521], [-6.505, 4.293, 22.528], [-9.877, 4.283, 22.585], [-15.101, 1.18, 23.345], [-1.371, 1.189, 23.306], [-4.833, 1.226, 23.322], [-8.205, 1.235, 23.379], [-11.601, 1.209, 23.386], [-13.344, 5.914, 24.376], [-16.873, 5.901, 24.31], [-3.121, 5.923, 24.298], [-6.514, 5.94, 24.346], [-9.894, 5.933, 24.384], [-15.086, 3.525, 24.363], [-1.384, 3.526, 24.323], [-4.854, 3.521, 24.398], [-8.204, 3.517, 24.468], [-11.598, 3.519, 24.448], [-13.358, 2.131, 25.407], [-16.88, 2.151, 25.3], [-3.104, 2.123, 25.372], [-6.511, 2.087, 25.523], [-9.906, 2.094, 25.531], [-15.135, 5.19, 26.103], [-1.336, 5.181, 26.079], [-4.8, 5.161, 26.22], [-8.214, 5.132, 26.307], [-11.639, 5.169, 26.245]]}}, {"contact_face": "(110)", "contact_strains_percent": [2.7, -3.0], "area_angstrom2": 79.1, "formula": "As42In42Pt36Si32", "electron_barrier_eV": -0.55, "hole_barrier_eV": 0.8, "interface_energy_J_per_m2": 0.6, "k_mesh": [4, 2, 1], "largest_force_eV_per_angstrom": 0.072, "relaxation_settled": true, "thickest_mixed_layer_angstrom": 0.0, "contact_atoms": 68, "contact_atoms_over_3.6_angstrom_from_the_semiconductors": 42, "structure_from_the_learned_potential": {"lattice_angstrom": [[0.0, 6.108, 0.0], [-12.957, 0.0, 0.0], [5.434, -0.057, 43.426]], "species": ["Pt", "Pt", "Pt", "Pt", "Si", "Si", "Si", "Si", "Pt", "Pt", "Pt", "Pt", "Si", "Si", "Si", "Si", "Pt", "Pt", "Pt", "Pt", "As", "As", "In", "In", "As", "In", "In", "As", "In", "As", "As", "In", "As", "As", "In", "In", "In", "As", "As", "In", "In", "As", "As", "In", "In", "As", "In", "As", "In", "As", "In", "As", "In", "As", "In", "As", "In", "As", "In", "As", "In", "As", "In", "As", "In", "As", "In", "As", "In", "As", "In", "As", "In", "As", "In", "As", "In", "As", "In", "As", "In", "As", "As", "In", "In", "As", "As", "In", "In", "In", "As", "As", "In", "As", "As", "In", "As", "In", "In", "As", "In", "In", "As", "As", "Pt", "Pt", "Pt", "Pt", "Si", "Si", "Si", "Si", "Pt", "Pt", "Pt", "Pt", "Si", "Si", "Si", "Si", "Pt", "Pt", "Pt", "Pt", "Si", "Si", "Si", "Si", "Pt", "Pt", "Pt", "Pt", "Si", "Si", "Si", "Si", "Pt", "Pt", "Pt", "Pt", "Si", "Si", "Si", "Si", "Pt", "Pt", "Pt", "Pt", "Si", "Si", "Si", "Si"], "cartesian_positions_angstrom": [[-10.062, 0.235, -18.728], [-3.606, 0.158, -18.671], [-0.343, 3.278, -18.677], [-6.817, 3.309, -18.628], [-10.897, 4.031, -18.186], [-4.46, 3.979, -18.05], [-1.882, 4.859, -17.638], [-8.362, 4.968, -17.497], [-9.166, 2.684, -17.308], [-2.651, 2.55, -17.256], [-6.011, 5.706, -17.218], [-12.42, 5.714, -17.228], [-0.329, 1.81, -16.65], [-6.754, 1.908, -16.551], [-10.682, 1.066, -16.279], [-4.235, 0.93, -16.174], [-11.69, 3.297, -15.934], [-1.842, 0.24, -15.741], [-8.468, 0.483, -15.684], [-4.866, 3.19, -15.678], [-3.955, 5.289, -14.528], [-0.355, 4.656, -14.495], [-2.309, 2.788, -14.306], [-9.994, 2.611, -13.987], [-8.568, 4.865, -13.903], [-6.661, 3.057, -13.795], [-0.007, 6.031, -12.113], [-2.133, 1.557, -11.957], [-4.299, 0.064, -11.937], [-10.795, 1.453, -11.795], [-6.511, 1.491, -11.728], [-8.659, 6.052, -11.58], [-0.008, 4.63, -9.826], [-4.29, 4.593, -9.802], [-2.129, 3.066, -9.764], [-10.862, 3.057, -9.678], [-6.422, 3.06, -9.612], [-8.638, 4.476, -9.545], [-2.153, 1.546, -7.598], [-0.022, 6.089, -7.578], [-4.282, 6.088, -7.575], [-10.83, 1.515, -7.55], [-6.447, 1.488, -7.521], [-8.651, 0.035, -7.499], [-10.797, 3.054, -5.399], [0.0, 4.581, -5.399], [-6.478, 3.054, -5.399], [-8.638, 4.581, -5.399], [-2.16, 3.054, -5.399], [-4.319, 4.581, -5.399], [-8.638, 0.0, -3.239], [-10.797, 1.527, -3.239], [-4.319, 0.0, -3.239], [-6.478, 1.527, -3.239], [0.0, 0.0, -3.239], [-2.16, 1.527, -3.239], [-6.478, 3.054, -1.08], [-8.638, 4.581, -1.08], [-2.16, 3.054, -1.08], [-4.319, 4.581, -1.08], [-10.797, 3.054, -1.08], [0.0, 4.581, -1.08], [-4.319, 0.0, 1.08], [-6.478, 1.527, 1.08], [0.0, 0.0, 1.08], [-2.16, 1.527, 1.08], [-8.638, 0.0, 1.08], [-10.797, 1.527, 1.08], [-2.16, 3.054, 3.239], [-4.319, 4.581, 3.239], [-10.797, 3.054, 3.239], [0.0, 4.581, 3.239], [-6.478, 3.054, 3.239], [-8.638, 4.581, 3.239], [0.0, 0.0, 5.399], [-2.16, 1.527, 5.399], [-8.638, 0.0, 5.399], [-10.797, 1.527, 5.399], [-4.319, 0.0, 5.399], [-6.478, 1.527, 5.399], [-6.474, 3.086, 7.501], [-4.285, 4.555, 7.532], [-8.667, 4.554, 7.534], [-10.831, 3.038, 7.573], [-2.129, 3.035, 7.576], [-0.002, 4.602, 7.599], [-6.459, 1.433, 9.56], [-8.688, 0.032, 9.621], [-4.242, 6.109, 9.637], [-0.026, 6.112, 9.77], [-10.83, 1.544, 9.801], [-2.144, 1.574, 9.826], [-6.493, 3.029, 11.583], [-8.621, 4.554, 11.728], [-4.31, 4.496, 11.751], [-10.82, 3.098, 11.949], [-0.024, 4.599, 11.969], [-2.144, 2.964, 12.122], [-4.797, 6.031, 13.77], [-6.614, 1.825, 13.892], [-8.31, 5.903, 13.919], [-12.773, 5.823, 14.322], [-11.119, 2.195, 14.53], [-1.796, 1.574, 14.515], [-10.234, 0.09, 15.694], [-6.671, 3.465, 15.732], [-0.285, 3.252, 15.749], [-3.418, 0.188, 15.959], [-10.87, 3.941, 16.192], [-4.455, 4.092, 16.209], [-8.366, 4.906, 16.6], [-1.815, 4.802, 16.646], [-2.712, 2.623, 17.196], [-9.122, 2.596, 17.256], [-12.457, 5.562, 17.267], [-5.957, 5.684, 17.298], [-6.768, 1.848, 17.506], [-0.284, 1.761, 17.65], [-10.667, 0.877, 18.077], [-4.232, 0.929, 18.187], [-1.836, 0.17, 18.646], [-8.303, 0.203, 18.648], [-11.525, 3.17, 18.688], [-5.063, 3.23, 18.714], [-2.642, 3.936, 19.217], [-9.102, 3.973, 19.207], [-6.542, 4.909, 19.637], [-0.061, 4.879, 19.657], [-4.09, 5.609, 20.235], [-10.605, 5.596, 20.169], [-0.894, 2.55, 20.223], [-7.395, 2.567, 20.215], [-4.977, 1.832, 20.722], [-11.451, 1.806, 20.72], [-2.36, 0.895, 21.195], [-8.871, 0.892, 21.165], [-6.463, 0.163, 21.678], [-12.925, 0.155, 21.699], [-3.222, 3.215, 21.746], [-9.734, 3.215, 21.731], [-0.822, 3.94, 22.277], [-7.325, 3.954, 22.235], [-4.71, 4.884, 22.694], [-11.21, 4.857, 22.72], [-2.29, 5.622, 23.228], [-8.801, 5.607, 23.2], [-12.046, 2.531, 23.276], [-5.592, 2.554, 23.191], [-3.139, 1.855, 23.788], [-9.645, 1.813, 23.771], [-0.592, 0.914, 24.254], [-7.053, 0.885, 24.195]]}, "structure_relaxed_in_r2scan": {"lattice_angstrom": [[0.0, 6.108, 0.0], [-12.957, 0.0, 0.0], [5.492, -0.05, 43.403]], "species": ["Pt", "Pt", "Pt", "Pt", "Si", "Si", "Si", "Si", "Pt", "Pt", "Pt", "Pt", "Si", "Si", "Si", "Si", "Pt", "Pt", "Pt", "Pt", "As", "As", "In", "In", "As", "In", "In", "As", "In", "As", "As", "In", "As", "As", "In", "In", "In", "As", "As", "In", "In", "As", "As", "In", "In", "As", "In", "As", "In", "As", "In", "As", "In", "As", "In", "As", "In", "As", "In", "As", "In", "As", "In", "As", "In", "As", "In", "As", "In", "As", "In", "As", "In", "As", "In", "As", "In", "As", "In", "As", "In", "As", "As", "In", "In", "As", "As", "In", "In", "In", "As", "As", "In", "As", "As", "In", "As", "In", "In", "As", "In", "In", "As", "As", "Pt", "Pt", "Pt", "Pt", "Si", "Si", "Si", "Si", "Pt", "Pt", "Pt", "Pt", "Si", "Si", "Si", "Si", "Pt", "Pt", "Pt", "Pt", "Si", "Si", "Si", "Si", "Pt", "Pt", "Pt", "Pt", "Si", "Si", "Si", "Si", "Pt", "Pt", "Pt", "Pt", "Si", "Si", "Si", "Si", "Pt", "Pt", "Pt", "Pt", "Si", "Si", "Si", "Si"], "cartesian_positions_angstrom": [[-10.029, 0.214, -18.677], [-3.592, 0.156, -18.622], [-0.377, 3.237, -18.7], [-6.799, 3.255, -18.56], [-10.902, 4.002, -18.177], [-4.431, 3.957, -18.087], [-1.866, 4.845, -17.65], [-8.358, 4.944, -17.469], [-9.161, 2.677, -17.27], [-2.651, 2.551, -17.235], [-6.002, 5.68, -17.228], [-12.436, 5.669, -17.295], [-0.338, 1.759, -16.683], [-6.762, 1.83, -16.54], [-10.728, 1.058, -16.287], [-4.231, 0.907, -16.158], [-11.727, 3.276, -15.951], [-1.862, 0.219, -15.741], [-8.509, 0.479, -15.662], [-4.922, 3.144, -15.727], [-3.998, 5.248, -14.529], [-0.309, 4.694, -14.489], [-2.194, 2.779, -14.356], [-10.031, 2.685, -14.005], [-8.563, 4.891, -13.888], [-6.8, 2.925, -13.901], [0.004, 6.03, -12.143], [-2.127, 1.57, -11.962], [-4.3, 0.084, -12.003], [-10.799, 1.482, -11.806], [-6.501, 1.523, -11.722], [-8.649, 6.099, -11.59], [-0.007, 4.645, -9.822], [-4.28, 4.628, -9.818], [-2.13, 3.072, -9.778], [-10.854, 3.069, -9.696], [-6.409, 3.093, -9.632], [-8.635, 4.5, -9.558], [-2.152, 1.557, -7.591], [-0.02, 6.095, -7.588], [-4.282, 6.094, -7.59], [-10.827, 1.527, -7.55], [-6.445, 1.51, -7.529], [-8.644, 0.042, -7.513], [-10.797, 3.054, -5.399], [0.0, 4.581, -5.399], [-6.478, 3.054, -5.399], [-8.638, 4.581, -5.399], [-2.16, 3.054, -5.399], [-4.319, 4.581, -5.399], [-8.638, 0.0, -3.239], [-10.797, 1.527, -3.239], [-4.319, 0.0, -3.239], [-6.478, 1.527, -3.239], [0.0, 0.0, -3.239], [-2.16, 1.527, -3.239], [-6.478, 3.054, -1.08], [-8.638, 4.581, -1.08], [-2.16, 3.054, -1.08], [-4.319, 4.581, -1.08], [-10.797, 3.054, -1.08], [0.0, 4.581, -1.08], [-4.319, 0.0, 1.08], [-6.478, 1.527, 1.08], [0.0, 0.0, 1.08], [-2.16, 1.527, 1.08], [-8.638, 0.0, 1.08], [-10.797, 1.527, 1.08], [-2.16, 3.054, 3.239], [-4.319, 4.581, 3.239], [-10.797, 3.054, 3.239], [0.0, 4.581, 3.239], [-6.478, 3.054, 3.239], [-8.638, 4.581, 3.239], [0.0, 0.0, 5.399], [-2.16, 1.527, 5.399], [-8.638, 0.0, 5.399], [-10.797, 1.527, 5.399], [-4.319, 0.0, 5.399], [-6.478, 1.527, 5.399], [-6.48, 3.088, 7.518], [-4.29, 4.565, 7.528], [-8.666, 4.574, 7.544], [-10.827, 3.042, 7.591], [-2.128, 3.041, 7.584], [0.0, 4.611, 7.59], [-6.46, 1.465, 9.586], [-8.689, 0.059, 9.646], [-4.249, 6.117, 9.65], [-0.018, 6.117, 9.781], [-10.831, 1.574, 9.818], [-2.143, 1.583, 9.812], [-6.514, 3.092, 11.613], [-8.643, 4.606, 11.752], [-4.304, 4.533, 11.761], [-10.812, 3.107, 12.024], [-0.02, 4.61, 11.965], [-2.147, 2.969, 12.134], [-4.718, 6.186, 13.718], [-6.644, 1.836, 13.891], [-8.204, 5.816, 14.024], [-12.908, 5.802, 14.37], [-11.128, 2.129, 14.533], [-1.864, 1.601, 14.484], [-10.207, 0.036, 15.743], [-6.67, 3.429, 15.739], [-0.305, 3.243, 15.743], [-3.423, 0.167, 15.967], [-10.919, 3.915, 16.176], [-4.451, 4.088, 16.21], [-8.392, 4.826, 16.594], [-1.849, 4.755, 16.688], [-2.732, 2.58, 17.276], [-9.167, 2.564, 17.252], [-12.499, 5.565, 17.254], [-6.01, 5.662, 17.271], [-6.811, 1.808, 17.502], [-0.341, 1.756, 17.661], [-10.73, 0.855, 18.107], [-4.268, 0.895, 18.172], [-1.84, 0.133, 18.686], [-8.356, 0.145, 18.6], [-11.563, 3.17, 18.65], [-5.134, 3.202, 18.667], [-2.681, 3.908, 19.264], [-9.14, 3.934, 19.208], [-6.552, 4.928, 19.618], [-0.064, 4.875, 19.673], [-4.115, 5.61, 20.207], [-10.603, 5.59, 20.174], [-0.903, 2.518, 20.23], [-7.416, 2.542, 20.182], [-4.986, 1.855, 20.702], [-11.464, 1.816, 20.703], [-2.366, 0.861, 21.204], [-8.849, 0.863, 21.148], [-6.428, 0.164, 21.678], [-12.896, 0.153, 21.724], [-3.227, 3.212, 21.732], [-9.738, 3.211, 21.688], [-0.823, 3.911, 22.268], [-7.3, 3.922, 22.203], [-4.672, 4.906, 22.696], [-11.171, 4.869, 22.72], [-2.246, 5.598, 23.238], [-8.773, 5.575, 23.168], [-12.028, 2.531, 23.25], [-5.551, 2.565, 23.193], [-3.102, 1.882, 23.797], [-9.616, 1.815, 23.736], [-0.535, 0.886, 24.224], [-6.995, 0.861, 24.13]]}}, {"contact_face": "(010)", "contact_strains_percent": [2.7, 2.6], "area_angstrom2": 105.5, "formula": "As48In49Pt48Si44", "electron_barrier_eV": -0.47, "hole_barrier_eV": 0.72, "interface_energy_J_per_m2": 0.77, "k_mesh": [4, 2, 1], "largest_force_eV_per_angstrom": 0.098, "relaxation_settled": true, "thickest_mixed_layer_angstrom": 0.0, "contact_atoms": 92, "contact_atoms_over_3.6_angstrom_from_the_semiconductors": 62, "structure_from_the_learned_potential": {"lattice_angstrom": [[0.0, 6.108, 0.0], [-17.276, 0.0, 0.0], [-6.372, -0.323, 39.831]], "species": ["Pt", "Pt", "Pt", "Pt", "Si", "Si", "Pt", "Si", "Si", "Si", "Si", "Pt", "Pt", "Pt", "Pt", "Pt", "Pt", "Si", "Pt", "Si", "Si", "Si", "As", "In", "In", "As", "As", "In", "As", "In", "As", "As", "In", "In", "In", "As", "In", "As", "As", "In", "As", "In", "As", "As", "In", "In", "In", "As", "In", "As", "In", "As", "In", "As", "In", "As", "In", "As", "In", "As", "In", "As", "In", "As", "In", "As", "In", "As", "In", "As", "In", "As", "In", "As", "In", "As", "In", "As", "In", "As", "In", "As", "In", "As", "In", "As", "In", "As", "In", "As", "In", "As", "In", "As", "In", "In", "As", "In", "As", "As", "As", "In", "In", "As", "In", "As", "As", "In", "In", "As", "In", "As", "As", "In", "In", "As", "As", "In", "In", "Si", "Si", "Pt", "Si", "Si", "Pt", "Pt", "Pt", "Pt", "Pt", "Pt", "Si", "Si", "Si", "Si", "Si", "Pt", "Pt", "Pt", "Pt", "Si", "Pt", "Pt", "Pt", "Pt", "Si", "Si", "Si", "Si", "Si", "Si", "Pt", "Pt", "Pt", "Si", "Si", "Si", "Pt", "Pt", "Pt", "Pt", "Pt", "Pt", "Si", "Si", "Si", "Pt", "Pt", "Pt", "Si", "Si", "Si", "Si", "Si", "Si", "Pt", "Pt", "Pt", "Si", "Si", "Si", "Pt", "Pt", "Pt", "Pt", "Pt", "Pt", "Si", "Si", "Si"], "cartesian_positions_angstrom": [[-6.884, 2.139, -15.728], [-12.558, 2.124, -15.721], [-15.453, 1.509, -15.675], [-9.772, 1.486, -15.654], [-2.896, 3.652, -15.378], [-8.747, 3.697, -15.518], [-1.024, 2.046, -15.429], [-14.467, 3.735, -15.512], [-11.652, 5.986, -15.537], [0.074, 5.925, -15.453], [-6.024, 5.96, -15.454], [-4.102, 1.483, -15.347], [-12.697, 4.44, -14.128], [-4.226, 5.101, -14.047], [-9.934, 5.065, -14.064], [-1.072, 4.498, -13.979], [-7.122, 4.498, -13.993], [-2.295, 0.584, -13.876], [-15.461, 5.147, -13.85], [-10.902, 2.868, -13.898], [-16.387, 2.92, -13.827], [-5.344, 2.925, -13.793], [-15.366, 1.491, -12.123], [-8.326, 0.032, -12.134], [-12.997, 6.061, -12.098], [-10.724, 1.492, -11.976], [-6.248, 1.779, -11.85], [-0.072, 5.809, -11.757], [-2.134, 1.371, -11.646], [-4.369, 6.026, -11.549], [-12.991, 4.606, -9.843], [-8.626, 4.741, -9.82], [-10.761, 3.14, -9.824], [-15.064, 2.932, -9.785], [-6.56, 3.138, -9.612], [-17.197, 4.452, -9.579], [-2.145, 3.1, -9.616], [-4.342, 4.508, -9.484], [-10.813, 1.588, -7.637], [-12.916, 6.068, -7.594], [-15.06, 1.497, -7.576], [-8.695, 0.012, -7.555], [-6.528, 1.521, -7.546], [-2.133, 1.495, -7.538], [-17.228, 6.118, -7.518], [-4.333, 0.072, -7.464], [-10.797, 3.054, -5.399], [-12.957, 4.581, -5.399], [-6.478, 3.054, -5.399], [-8.638, 4.581, -5.399], [-2.16, 3.054, -5.399], [-4.319, 4.581, -5.399], [-15.116, 3.054, -5.399], [0.0, 4.581, -5.399], [-8.638, 0.0, -3.239], [-10.797, 1.527, -3.239], [-4.319, 0.0, -3.239], [-6.478, 1.527, -3.239], [0.0, 0.0, -3.239], [-2.16, 1.527, -3.239], [-12.957, 0.0, -3.239], [-15.116, 1.527, -3.239], [-6.478, 3.054, -1.08], [-8.638, 4.581, -1.08], [-2.16, 3.054, -1.08], [-4.319, 4.581, -1.08], [-15.116, 3.054, -1.08], [0.0, 4.581, -1.08], [-10.797, 3.054, -1.08], [-12.957, 4.581, -1.08], [-4.319, 0.0, 1.08], [-6.478, 1.527, 1.08], [0.0, 0.0, 1.08], [-2.16, 1.527, 1.08], [-12.957, 0.0, 1.08], [-15.116, 1.527, 1.08], [-8.638, 0.0, 1.08], [-10.797, 1.527, 1.08], [-2.16, 3.054, 3.239], [-4.319, 4.581, 3.239], [-15.116, 3.054, 3.239], [0.0, 4.581, 3.239], [-10.797, 3.054, 3.239], [-12.957, 4.581, 3.239], [-6.478, 3.054, 3.239], [-8.638, 4.581, 3.239], [0.0, 0.0, 5.399], [-2.16, 1.527, 5.399], [-12.957, 0.0, 5.399], [-15.116, 1.527, 5.399], [-8.638, 0.0, 5.399], [-10.797, 1.527, 5.399], [-4.319, 0.0, 5.399], [-6.478, 1.527, 5.399], [-10.834, 3.128, 7.496], [-6.498, 3.098, 7.505], [-17.218, 4.511, 7.516], [-2.137, 3.069, 7.533], [-13.024, 4.565, 7.542], [-4.313, 4.569, 7.588], [-8.647, 4.604, 7.61], [-15.1, 2.923, 7.625], [-17.056, 0.045, 9.532], [-10.872, 1.486, 9.558], [-13.126, 0.08, 9.598], [-2.099, 1.384, 9.587], [-6.515, 1.561, 9.667], [-4.376, 0.019, 9.7], [-8.697, 0.029, 9.754], [-15.122, 1.748, 9.986], [-1.175, 2.516, 11.723], [-12.907, 4.647, 11.856], [-17.097, 4.754, 11.854], [-11.415, 2.501, 11.876], [-6.236, 2.672, 12.022], [-4.916, 5.111, 12.152], [-8.967, 5.435, 12.385], [-15.036, 3.511, 13.113], [-3.55, 3.425, 13.657], [-6.897, 5.726, 13.715], [-9.275, 3.451, 13.834], [-10.275, 1.072, 13.868], [-12.224, 5.668, 13.884], [-0.57, 5.682, 13.914], [-4.828, 0.946, 13.985], [-15.992, 1.121, 14.04], [-13.12, 1.748, 14.087], [-7.52, 1.916, 14.198], [-1.573, 1.714, 14.168], [-10.426, 4.809, 15.572], [-11.398, 2.512, 15.582], [-5.644, 2.547, 15.623], [-2.934, 0.304, 15.475], [-17.076, 2.558, 15.574], [-14.312, 0.335, 15.556], [-7.523, 4.316, 15.604], [-1.681, 4.243, 15.548], [-16.134, 4.848, 15.658], [-13.247, 4.224, 15.641], [-8.653, 0.403, 15.7], [-4.691, 4.833, 15.856], [-4.681, 1.146, 17.462], [-10.423, 1.123, 17.427], [-16.15, 1.152, 17.418], [-9.388, 3.474, 17.377], [-15.062, 3.448, 17.308], [-3.563, 3.417, 17.355], [-6.513, 5.633, 17.375], [-12.218, 5.594, 17.361], [-0.684, 5.615, 17.285], [-7.554, 1.863, 17.341], [-13.279, 1.773, 17.286], [-1.782, 1.765, 17.136], [-5.684, 2.576, 19.12], [-11.394, 2.543, 19.166], [-17.159, 2.558, 19.072], [-10.336, 4.862, 19.185], [-16.075, 4.856, 19.08], [-4.552, 4.852, 19.105], [-7.47, 4.227, 19.115], [-13.204, 4.178, 19.07], [-1.675, 4.168, 18.972], [-8.537, 0.433, 19.128], [-14.255, 0.395, 19.062], [-2.735, 0.415, 18.983], [-4.681, 1.136, 20.825], [-10.404, 1.132, 20.944], [-16.181, 1.125, 20.811], [-9.359, 3.483, 20.952], [-15.106, 3.445, 20.816], [-3.586, 3.441, 20.805], [-6.493, 5.601, 20.87], [-12.197, 5.607, 20.834], [-0.714, 5.601, 20.74], [-7.562, 1.832, 20.884], [-13.297, 1.797, 20.804], [-1.788, 1.808, 20.743], [-5.633, 2.562, 22.534], [-11.41, 2.553, 22.65], [-17.197, 2.551, 22.494], [-10.329, 4.823, 22.778], [-16.129, 4.818, 22.562], [-4.568, 4.849, 22.556], [-7.434, 4.189, 22.646], [-13.234, 4.22, 22.476], [-1.714, 4.231, 22.444], [-8.513, 0.389, 22.669], [-14.334, 0.364, 22.545], [-2.761, 0.393, 22.521]]}, "structure_relaxed_in_r2scan": {"lattice_angstrom": [[0.0, 6.108, 0.0], [-17.276, 0.0, 0.0], [-6.375, -0.321, 39.829]], "species": ["Pt", "Pt", "Pt", "Pt", "Si", "Si", "Pt", "Si", "Si", "Si", "Si", "Pt", "Pt", "Pt", "Pt", "Pt", "Pt", "Si", "Pt", "Si", "Si", "Si", "As", "In", "In", "As", "As", "In", "As", "In", "As", "As", "In", "In", "In", "As", "In", "As", "As", "In", "As", "In", "As", "As", "In", "In", "In", "As", "In", "As", "In", "As", "In", "As", "In", "As", "In", "As", "In", "As", "In", "As", "In", "As", "In", "As", "In", "As", "In", "As", "In", "As", "In", "As", "In", "As", "In", "As", "In", "As", "In", "As", "In", "As", "In", "As", "In", "As", "In", "As", "In", "As", "In", "As", "In", "In", "As", "In", "As", "As", "As", "In", "In", "As", "In", "As", "As", "In", "In", "As", "In", "As", "As", "In", "In", "As", "As", "In", "In", "Si", "Si", "Pt", "Si", "Si", "Pt", "Pt", "Pt", "Pt", "Pt", "Pt", "Si", "Si", "Si", "Si", "Si", "Pt", "Pt", "Pt", "Pt", "Si", "Pt", "Pt", "Pt", "Pt", "Si", "Si", "Si", "Si", "Si", "Si", "Pt", "Pt", "Pt", "Si", "Si", "Si", "Pt", "Pt", "Pt", "Pt", "Pt", "Pt", "Si", "Si", "Si", "Pt", "Pt", "Pt", "Si", "Si", "Si", "Si", "Si", "Si", "Pt", "Pt", "Pt", "Si", "Si", "Si", "Pt", "Pt", "Pt", "Pt", "Pt", "Pt", "Si", "Si", "Si"], "cartesian_positions_angstrom": [[-6.89, 2.13, -15.693], [-12.569, 2.096, -15.66], [-15.475, 1.482, -15.694], [-9.788, 1.453, -15.667], [-2.92, 3.64, -15.336], [-8.778, 3.638, -15.494], [-1.063, 2.044, -15.375], [-14.452, 3.67, -15.491], [-11.668, 5.963, -15.531], [0.027, 5.953, -15.46], [-5.99, 5.963, -15.455], [-4.086, 1.475, -15.317], [-12.709, 4.44, -14.108], [-4.237, 5.086, -14.011], [-9.949, 5.047, -14.056], [-1.08, 4.535, -13.979], [-7.131, 4.501, -14.032], [-2.311, 0.578, -13.825], [-15.498, 5.112, -13.919], [-10.901, 2.847, -13.901], [-16.416, 2.899, -13.834], [-5.344, 2.918, -13.796], [-15.361, 1.553, -12.106], [-8.279, 0.064, -12.208], [-13.022, 6.161, -12.166], [-10.702, 1.506, -11.972], [-6.236, 1.797, -11.834], [-0.008, 5.828, -11.763], [-2.15, 1.254, -11.555], [-4.411, 5.994, -11.524], [-12.976, 4.64, -9.88], [-8.618, 4.771, -9.843], [-10.752, 3.165, -9.851], [-15.041, 2.955, -9.78], [-6.577, 3.144, -9.606], [-17.18, 4.464, -9.574], [-2.126, 3.1, -9.668], [-4.343, 4.483, -9.454], [-10.809, 1.606, -7.638], [-12.91, 6.065, -7.617], [-15.053, 1.505, -7.565], [-8.696, 0.01, -7.57], [-6.528, 1.518, -7.535], [-2.126, 1.523, -7.542], [-17.23, 6.13, -7.53], [-4.316, 0.078, -7.478], [-10.797, 3.054, -5.399], [-12.957, 4.581, -5.399], [-6.478, 3.054, -5.399], [-8.638, 4.581, -5.399], [-2.16, 3.054, -5.399], [-4.319, 4.581, -5.399], [-15.116, 3.054, -5.399], [0.0, 4.581, -5.399], [-8.638, 0.0, -3.239], [-10.797, 1.527, -3.239], [-4.319, 0.0, -3.239], [-6.478, 1.527, -3.239], [0.0, 0.0, -3.239], [-2.16, 1.527, -3.239], [-12.957, 0.0, -3.239], [-15.116, 1.527, -3.239], [-6.478, 3.054, -1.08], [-8.638, 4.581, -1.08], [-2.16, 3.054, -1.08], [-4.319, 4.581, -1.08], [-15.116, 3.054, -1.08], [0.0, 4.581, -1.08], [-10.797, 3.054, -1.08], [-12.957, 4.581, -1.08], [-4.319, 0.0, 1.08], [-6.478, 1.527, 1.08], [0.0, 0.0, 1.08], [-2.16, 1.527, 1.08], [-12.957, 0.0, 1.08], [-15.116, 1.527, 1.08], [-8.638, 0.0, 1.08], [-10.797, 1.527, 1.08], [-2.16, 3.054, 3.239], [-4.319, 4.581, 3.239], [-15.116, 3.054, 3.239], [0.0, 4.581, 3.239], [-10.797, 3.054, 3.239], [-12.957, 4.581, 3.239], [-6.478, 3.054, 3.239], [-8.638, 4.581, 3.239], [0.0, 0.0, 5.399], [-2.16, 1.527, 5.399], [-12.957, 0.0, 5.399], [-15.116, 1.527, 5.399], [-8.638, 0.0, 5.399], [-10.797, 1.527, 5.399], [-4.319, 0.0, 5.399], [-6.478, 1.527, 5.399], [-10.826, 3.13, 7.509], [-6.477, 3.101, 7.514], [-17.211, 4.533, 7.523], [-2.122, 3.067, 7.548], [-13.013, 4.581, 7.537], [-4.297, 4.576, 7.567], [-8.636, 4.608, 7.583], [-15.092, 2.936, 7.633], [-17.052, 0.057, 9.571], [-10.835, 1.494, 9.558], [-13.092, 0.088, 9.625], [-2.104, 1.394, 9.597], [-6.501, 1.58, 9.66], [-4.384, 0.005, 9.718], [-8.663, 0.008, 9.762], [-15.104, 1.756, 9.974], [-1.237, 2.578, 11.733], [-12.904, 4.65, 11.844], [-17.046, 4.746, 11.856], [-11.399, 2.524, 11.873], [-6.252, 2.704, 12.026], [-4.897, 5.123, 12.169], [-8.972, 5.455, 12.362], [-15.002, 3.498, 13.141], [-3.557, 3.417, 13.697], [-6.91, 5.729, 13.713], [-9.268, 3.47, 13.796], [-10.283, 1.097, 13.846], [-12.213, 5.646, 13.879], [-0.532, 5.682, 13.929], [-4.851, 0.962, 14.041], [-15.961, 1.146, 14.103], [-13.103, 1.713, 14.107], [-7.548, 1.909, 14.161], [-1.567, 1.696, 14.156], [-10.405, 4.806, 15.528], [-11.37, 2.502, 15.577], [-5.701, 2.554, 15.634], [-2.927, 0.277, 15.462], [-17.099, 2.562, 15.585], [-14.262, 0.273, 15.552], [-7.551, 4.316, 15.598], [-1.665, 4.249, 15.55], [-16.108, 4.837, 15.676], [-13.216, 4.178, 15.647], [-8.653, 0.415, 15.701], [-4.707, 4.798, 15.871], [-4.696, 1.146, 17.443], [-10.43, 1.127, 17.412], [-16.166, 1.169, 17.423], [-9.37, 3.487, 17.362], [-15.03, 3.432, 17.31], [-3.567, 3.399, 17.361], [-6.533, 5.61, 17.376], [-12.19, 5.555, 17.353], [-0.685, 5.607, 17.272], [-7.546, 1.848, 17.364], [-13.297, 1.721, 17.284], [-1.784, 1.751, 17.147], [-5.717, 2.542, 19.13], [-11.412, 2.521, 19.155], [-17.184, 2.53, 19.088], [-10.347, 4.837, 19.193], [-16.049, 4.821, 19.071], [-4.558, 4.806, 19.112], [-7.476, 4.254, 19.143], [-13.191, 4.175, 19.086], [-1.658, 4.192, 18.956], [-8.572, 0.436, 19.127], [-14.263, 0.399, 19.075], [-2.782, 0.418, 18.986], [-4.697, 1.13, 20.863], [-10.406, 1.155, 20.937], [-16.192, 1.125, 20.836], [-9.342, 3.513, 20.985], [-15.087, 3.458, 20.842], [-3.575, 3.455, 20.833], [-6.48, 5.588, 20.886], [-12.165, 5.596, 20.836], [-0.692, 5.58, 20.729], [-7.579, 1.811, 20.892], [-13.297, 1.766, 20.83], [-1.804, 1.782, 20.748], [-5.665, 2.554, 22.55], [-11.404, 2.532, 22.668], [-17.219, 2.532, 22.518], [-10.337, 4.811, 22.824], [-16.109, 4.78, 22.623], [-4.545, 4.809, 22.63], [-7.423, 4.212, 22.664], [-13.214, 4.232, 22.466], [-1.698, 4.236, 22.434], [-8.544, 0.413, 22.689], [-14.329, 0.357, 22.57], [-2.756, 0.39, 22.544]]}}, {"contact_face": "(001)", "contact_strains_percent": [3.5, -5.8], "area_angstrom2": 79.1, "formula": "As38In40Pt48Si40", "electron_barrier_eV": -0.51, "hole_barrier_eV": 0.76, "interface_energy_J_per_m2": 0.61, "k_mesh": [4, 4, 1], "largest_force_eV_per_angstrom": 0.084, "relaxation_settled": true, "thickest_mixed_layer_angstrom": 0.0, "contact_atoms": 88, "contact_atoms_over_3.6_angstrom_from_the_semiconductors": 64, "structure_from_the_learned_potential": {"lattice_angstrom": [[4.319, 6.108, 0.0], [-8.638, 6.108, 0.0], [-0.887, -3.127, 45.246]], "species": ["Pt", "Pt", "Pt", "Pt", "Si", "Si", "Si", "Si", "Si", "Si", "Si", "Si", "Pt", "Pt", "Pt", "Pt", "Pt", "Pt", "Pt", "Pt", "As", "In", "As", "In", "As", "In", "In", "As", "As", "In", "In", "As", "As", "In", "In", "As", "As", "In", "As", "In", "In", "As", "In", "As", "In", "As", "In", "As", "In", "As", "In", "As", "In", "As", "In", "As", "In", "As", "In", "As", "In", "As", "In", "As", "In", "As", "In", "As", "In", "As", "In", "As", "In", "As", "In", "As", "In", "As", "In", "As", "In", "As", "In", "As", "As", "In", "As", "In", "In", "As", "In", "As", "In", "As", "In", "In", "In", "As", "Pt", "Pt", "Pt", "Pt", "Pt", "Pt", "Pt", "Pt", "Si", "Si", "Si", "Si", "Si", "Si", "Si", "Si", "Pt", "Pt", "Pt", "Pt", "Pt", "Pt", "Pt", "Pt", "Si", "Si", "Si", "Si", "Si", "Si", "Si", "Si", "Pt", "Pt", "Pt", "Pt", "Pt", "Pt", "Pt", "Pt", "Si", "Si", "Si", "Si", "Si", "Si", "Si", "Si", "Pt", "Pt", "Pt", "Pt", "Pt", "Pt", "Pt", "Pt", "Si", "Si", "Si", "Si", "Si", "Si", "Si", "Si", "Pt", "Pt", "Pt", "Pt"], "cartesian_positions_angstrom": [[-4.3, 9.074, -18.899], [0.035, 6.054, -18.839], [-2.11, 3.0, -18.808], [-6.475, 6.027, -18.746], [0.3, 3.572, -18.068], [-2.025, 9.75, -17.933], [2.468, 6.518, -18.01], [-4.23, 6.785, -17.911], [-1.29, 6.987, -16.922], [-7.806, 6.946, -16.798], [-3.29, 3.806, -16.817], [-5.232, 9.64, -16.762], [1.085, 7.489, -16.327], [-1.044, 4.553, -16.329], [-3.114, 10.762, -15.973], [-3.227, 6.038, -15.911], [-1.001, 9.113, -15.878], [-5.521, 7.403, -15.806], [1.109, 3.051, -15.87], [3.141, 5.812, -15.802], [0.752, 5.444, -14.792], [-1.309, 2.328, -14.599], [-5.144, 5.171, -14.506], [-3.165, 8.381, -14.353], [-4.476, 10.808, -13.704], [-6.34, 8.902, -13.526], [0.156, 6.243, -12.123], [-2.239, 7.47, -12.014], [-2.046, 1.757, -12.033], [-4.386, 5.847, -11.914], [-0.036, 0.116, -11.565], [-6.414, 7.5, -11.415], [0.044, 4.723, -9.861], [-2.206, 9.004, -9.786], [-2.074, 3.134, -9.762], [-4.358, 4.422, -9.723], [-4.289, 10.638, -9.593], [2.134, 3.167, -9.498], [-2.13, 1.567, -7.614], [-4.332, 6.054, -7.587], [0.021, 6.134, -7.572], [-2.181, 7.587, -7.569], [0.004, 0.023, -7.495], [-6.472, 7.61, -7.492], [-2.16, 9.162, -5.399], [-4.319, 4.581, -5.399], [2.16, 3.054, -5.399], [-4.319, 10.689, -5.399], [-2.16, 3.054, -5.399], [0.0, 4.581, -5.399], [-4.319, 6.108, -3.239], [-2.16, 7.635, -3.239], [-8.638, 6.108, -3.239], [-6.478, 7.635, -3.239], [0.0, 6.108, -3.239], [-2.16, 1.527, -3.239], [-2.16, 9.162, -1.08], [-4.319, 4.581, -1.08], [2.16, 3.054, -1.08], [-4.319, 10.689, -1.08], [-2.16, 3.054, -1.08], [0.0, 4.581, -1.08], [-4.319, 6.108, 1.08], [-2.16, 7.635, 1.08], [0.0, 0.0, 1.08], [-6.478, 7.635, 1.08], [0.0, 6.108, 1.08], [-2.16, 1.527, 1.08], [-2.16, 9.162, 3.239], [-4.319, 4.581, 3.239], [-6.478, 9.162, 3.239], [-4.319, 10.689, 3.239], [-2.16, 3.054, 3.239], [0.0, 4.581, 3.239], [-4.319, 6.108, 5.399], [-2.16, 7.635, 5.399], [0.0, 0.0, 5.399], [-6.478, 7.635, 5.399], [0.0, 6.108, 5.399], [-2.16, 1.527, 5.399], [-2.19, 9.28, 7.412], [-4.298, 4.538, 7.517], [-6.406, 9.223, 7.538], [-0.029, 4.454, 7.545], [-4.296, 10.816, 7.632], [-2.192, 2.932, 7.646], [-2.121, 7.494, 9.332], [-4.414, 6.267, 9.461], [-0.061, 5.851, 9.757], [-6.418, 7.914, 9.848], [-8.517, 6.179, 9.862], [2.089, 7.448, 9.868], [-1.828, 8.689, 11.547], [-4.627, 4.828, 11.668], [-3.082, 11.318, 12.274], [-5.406, 8.359, 12.393], [-2.766, 1.999, 12.376], [-0.824, 5.253, 12.44], [-3.1, 4.461, 13.66], [-0.918, 7.479, 13.743], [-5.182, 10.7, 13.88], [-7.527, 7.415, 13.91], [-3.128, 8.96, 13.987], [-5.229, 6.009, 13.993], [-0.803, 3.143, 13.98], [1.116, 5.821, 14.003], [3.2, 6.897, 14.594], [-2.943, 6.631, 14.762], [1.488, 3.527, 14.759], [-0.746, 9.646, 14.806], [-2.201, 3.869, 15.834], [-4.287, 9.932, 15.902], [-0.005, 6.887, 15.89], [-6.454, 6.83, 15.91], [-4.152, 7.536, 16.714], [-1.987, 10.574, 16.755], [2.312, 7.525, 16.774], [0.151, 4.464, 16.739], [-1.996, 6.005, 17.146], [-6.315, 9.042, 17.118], [0.177, 9.072, 17.147], [-4.138, 12.094, 17.149], [-2.18, 8.417, 17.941], [2.146, 5.362, 17.922], [-4.329, 5.378, 17.943], [-0.022, 2.293, 17.935], [-0.661, 5.057, 18.999], [-4.999, 8.116, 19.001], [1.484, 8.129, 19.032], [-2.863, 11.187, 19.011], [-0.864, 7.499, 19.798], [-5.196, 10.542, 19.805], [-3.021, 4.446, 19.816], [-7.343, 7.5, 19.822], [1.287, 5.967, 20.265], [-3.037, 9.016, 20.251], [-0.866, 2.918, 20.271], [-5.193, 5.962, 20.246], [-2.814, 6.588, 21.041], [1.498, 3.533, 21.054], [-0.663, 9.636, 21.044], [3.657, 6.58, 21.049], [-0.05, 6.909, 22.102], [-4.377, 9.956, 22.097], [-2.201, 3.847, 22.112], [-6.51, 6.883, 22.117], [-4.13, 7.543, 22.88], [0.17, 4.471, 22.901], [-2.0, 10.553, 22.897], [2.321, 7.51, 22.898], [-1.99, 5.994, 23.344], [-6.315, 9.033, 23.34], [0.17, 9.046, 23.352], [-4.164, 12.074, 23.342], [-2.175, 8.412, 24.197], [2.106, 5.375, 24.158], [-4.33, 5.366, 24.097], [-0.07, 2.335, 24.124], [-0.67, 5.104, 25.236], [-4.983, 8.099, 25.2], [1.473, 8.13, 25.235], [-2.842, 11.135, 25.216], [-0.862, 7.508, 26.098], [-5.204, 10.504, 25.965], [-3.007, 4.456, 25.994], [-7.368, 7.469, 25.844]]}, "structure_relaxed_in_r2scan": {"lattice_angstrom": [[4.319, 6.108, 0.0], [-8.638, 6.108, 0.0], [-0.76, -3.165, 45.061]], "species": ["Pt", "Pt", "Pt", "Pt", "Si", "Si", "Si", "Si", "Si", "Si", "Si", "Si", "Pt", "Pt", "Pt", "Pt", "Pt", "Pt", "Pt", "Pt", "As", "In", "As", "In", "As", "In", "In", "As", "As", "In", "In", "As", "As", "In", "In", "As", "As", "In", "As", "In", "In", "As", "In", "As", "In", "As", "In", "As", "In", "As", "In", "As", "In", "As", "In", "As", "In", "As", "In", "As", "In", "As", "In", "As", "In", "As", "In", "As", "In", "As", "In", "As", "In", "As", "In", "As", "In", "As", "In", "As", "In", "As", "In", "As", "As", "In", "As", "In", "In", "As", "In", "As", "In", "As", "In", "In", "In", "As", "Pt", "Pt", "Pt", "Pt", "Pt", "Pt", "Pt", "Pt", "Si", "Si", "Si", "Si", "Si", "Si", "Si", "Si", "Pt", "Pt", "Pt", "Pt", "Pt", "Pt", "Pt", "Pt", "Si", "Si", "Si", "Si", "Si", "Si", "Si", "Si", "Pt", "Pt", "Pt", "Pt", "Pt", "Pt", "Pt", "Pt", "Si", "Si", "Si", "Si", "Si", "Si", "Si", "Si", "Pt", "Pt", "Pt", "Pt", "Pt", "Pt", "Pt", "Pt", "Si", "Si", "Si", "Si", "Si", "Si", "Si", "Si", "Pt", "Pt", "Pt", "Pt"], "cartesian_positions_angstrom": [[-4.357, 9.123, -18.854], [-0.016, 6.09, -18.833], [-2.199, 3.067, -18.772], [-6.553, 6.109, -18.696], [0.297, 3.452, -18.132], [-2.178, 9.795, -17.921], [2.443, 6.393, -18.082], [-4.271, 6.755, -17.968], [-1.386, 7.014, -17.041], [-7.797, 6.904, -16.732], [-3.311, 3.768, -16.744], [-5.09, 9.546, -16.648], [1.057, 7.465, -16.439], [-1.048, 4.559, -16.456], [-3.068, 10.834, -15.702], [-3.254, 6.032, -15.962], [-1.077, 9.075, -15.953], [-5.567, 7.332, -15.666], [1.094, 3.026, -15.918], [3.125, 5.769, -15.865], [0.717, 5.407, -14.885], [-1.358, 2.33, -14.71], [-5.045, 5.034, -14.46], [-3.218, 8.357, -14.372], [-4.604, 10.873, -13.668], [-6.459, 8.904, -13.521], [0.189, 6.255, -12.248], [-2.218, 7.482, -12.039], [-2.038, 1.816, -12.08], [-4.34, 5.848, -11.903], [-0.03, 0.173, -11.575], [-6.373, 7.488, -11.406], [0.055, 4.753, -9.907], [-2.225, 9.004, -9.812], [-2.063, 3.148, -9.779], [-4.362, 4.422, -9.704], [-4.293, 10.668, -9.602], [2.131, 3.175, -9.523], [-2.124, 1.574, -7.614], [-4.329, 6.063, -7.597], [0.026, 6.123, -7.609], [-2.174, 7.6, -7.568], [0.011, 0.023, -7.505], [-6.468, 7.625, -7.491], [-2.16, 9.162, -5.399], [-4.319, 4.581, -5.399], [2.16, 3.054, -5.399], [-4.319, 10.689, -5.399], [-2.16, 3.054, -5.399], [0.0, 4.581, -5.399], [-4.319, 6.108, -3.239], [-2.16, 7.635, -3.239], [-8.638, 6.108, -3.239], [-6.478, 7.635, -3.239], [0.0, 6.108, -3.239], [-2.16, 1.527, -3.239], [-2.16, 9.162, -1.08], [-4.319, 4.581, -1.08], [2.16, 3.054, -1.08], [-4.319, 10.689, -1.08], [-2.16, 3.054, -1.08], [0.0, 4.581, -1.08], [-4.319, 6.108, 1.08], [-2.16, 7.635, 1.08], [0.0, 0.0, 1.08], [-6.478, 7.635, 1.08], [0.0, 6.108, 1.08], [-2.16, 1.527, 1.08], [-2.16, 9.162, 3.239], [-4.319, 4.581, 3.239], [-6.478, 9.162, 3.239], [-4.319, 10.689, 3.239], [-2.16, 3.054, 3.239], [0.0, 4.581, 3.239], [-4.319, 6.108, 5.399], [-2.16, 7.635, 5.399], [0.0, 0.0, 5.399], [-6.478, 7.635, 5.399], [0.0, 6.108, 5.399], [-2.16, 1.527, 5.399], [-2.201, 9.299, 7.416], [-4.314, 4.585, 7.551], [-6.415, 9.209, 7.578], [-0.055, 4.445, 7.511], [-4.317, 10.825, 7.616], [-2.228, 2.928, 7.664], [-2.17, 7.555, 9.343], [-4.485, 6.331, 9.514], [-0.132, 5.866, 9.71], [-6.49, 7.972, 9.924], [-8.519, 6.123, 9.92], [2.066, 7.402, 9.824], [-1.773, 8.697, 11.586], [-4.659, 4.925, 11.757], [-3.116, 11.22, 12.334], [-5.378, 8.29, 12.517], [-2.767, 1.928, 12.343], [-0.927, 5.249, 12.332], [-3.116, 4.399, 13.646], [-0.884, 7.441, 13.721], [-5.187, 10.703, 13.919], [-7.599, 7.31, 13.884], [-3.139, 8.912, 14.047], [-5.196, 6.013, 14.13], [-0.754, 3.164, 13.836], [1.062, 5.662, 13.843], [3.052, 6.932, 14.479], [-2.81, 6.526, 14.782], [1.507, 3.433, 14.686], [-0.655, 9.526, 14.841], [-2.147, 3.738, 15.811], [-4.326, 9.912, 15.931], [0.058, 6.799, 15.851], [-6.593, 6.816, 15.928], [-4.072, 7.497, 16.576], [-1.898, 10.555, 16.611], [2.392, 7.506, 16.706], [0.235, 4.427, 16.615], [-2.008, 5.816, 17.214], [-6.31, 8.878, 17.186], [0.142, 8.891, 17.241], [-4.134, 11.928, 17.275], [-2.208, 8.391, 17.863], [2.099, 5.362, 17.863], [-4.347, 5.357, 17.887], [-0.056, 2.301, 17.889], [-0.491, 5.002, 18.922], [-4.835, 8.071, 18.916], [1.67, 8.07, 18.983], [-2.65, 11.132, 18.949], [-0.941, 7.325, 19.614], [-5.265, 10.395, 19.607], [-3.104, 4.272, 19.648], [-7.406, 7.353, 19.64], [1.402, 6.078, 20.285], [-2.909, 9.136, 20.231], [-0.736, 3.051, 20.298], [-5.055, 6.098, 20.251], [-2.72, 6.427, 20.928], [1.597, 3.396, 20.932], [-0.575, 9.462, 20.925], [3.747, 6.435, 20.919], [-0.11, 6.875, 21.978], [-4.426, 9.929, 21.94], [-2.259, 3.821, 21.984], [-6.572, 6.872, 21.972], [-3.948, 7.629, 22.606], [0.34, 4.559, 22.649], [-1.812, 10.649, 22.6], [2.496, 7.595, 22.633], [-2.013, 5.815, 23.265], [-6.31, 8.874, 23.235], [0.15, 8.87, 23.264], [-4.16, 11.909, 23.231], [-2.173, 8.49, 24.002], [2.114, 5.465, 23.966], [-4.349, 5.454, 23.923], [-0.045, 2.421, 23.927], [-0.573, 5.027, 25.061], [-4.874, 8.026, 24.996], [1.57, 8.039, 25.044], [-2.741, 11.065, 25.008], [-0.97, 7.375, 25.747], [-5.246, 10.413, 25.606], [-3.077, 4.266, 25.633], [-7.388, 7.368, 25.535]]}}], "notes_on_the_results": {"notes": ["at electron barriers under 0.11 eV the Fermi level is inside r²SCAN's own conduction band, whose electrons may hold the barrier up", "the search could add or remove atoms at the chemical potentials given, as if from a reservoir, and the interface energy includes what that gained; had the two crystals been their only source, with pure elements left over, the same cells would give 1.07 J/m², or less if those elements reacted in turn"]}, "run_times": ["structure search with the learned potential PET-MAD, 4 runs (152 to 214 atoms): 663 to 1,602 s each on 16 vCPUs (AMD EPYC).", "r²SCAN relaxation in our DFT code, 2 runs (189 to 214 atoms): 177 to 377 s each on 60 vCPUs (AMD EPYC).", "r²SCAN single point in our DFT code (214 atoms): 470 s on 60 vCPUs (AMD EPYC).", "r²SCAN relaxation in our DFT code, 2 runs (152 to 166 atoms): 543 to 587 s each on 16 vCPUs (AMD EPYC, Intel Xeon).", "r²SCAN single point in our DFT code (152 atoms): 189 s on 16 vCPUs (AMD EPYC).", "r²SCAN single point in our DFT code, 2 runs (166 to 189 atoms): 126 to 164 s each on 60 vCPUs (AMD EPYC)."]}